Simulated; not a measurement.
{"series": "CH3CH(CH3)OH* → CH3CH(CH2)OH* + H* on Rh(111)", "what_changes": "the layer that covers the face", "about": "These values are gathered from the members' own records, and the series may have further members that aren't given here. A pair of members is compared in the methods that have both. The methods disagree on it if two put it in opposite orders, each by more than any stated margin, and it's otherwise too close to tell if one is within that margin. Signs are counted likewise. A percentage is null where the mean size is within the margin. Agreement between methods doesn't show that they're right.", "quantities": [{"quantity": "the top above the free molecule, in eV", "methods_and_checks": ["Plane-wave PAW DFT. rev-vdW-DF2 made the structures and vibrations, from starts that learned potentials proposed, and r²SCAN+rVV10, optB88-vdW and RPBE are single points on those structures. optB88-vdW is close kin to rev-vdW-DF2, so their agreement shows little. RPBE has no dispersion, so it binds large fragments too weakly, to the slab and to each other. A star marks what is adsorbed. Energies are electronic, with no zero-point energy unless they say so. PET-MAD ran with D3 dispersion. A covered cell keeps its whole layer, and no barrier to getting through that is counted. Against 15 barriers of small molecules on Ru, Rh, Ir and NiAl, derived from measurements (three are those of functionals that match molecular beams, one of them RPBE), the mean absolute error was 0.41 eV (46% of the mean size) in rev-vdW-DF2, 0.50 (55%) in r²SCAN+rVV10, 0.35 (39%) in optB88-vdW and 0.16 (18%) in RPBE. On average rev-vdW-DF2 put the 7 from the gas 0.56 eV (77%) too low, the 5 splittings on the surface 0.29 eV (31%) too low and the 3 recombinations 0.28 eV (22%) too high. In rev-vdW-DF2, 29 differences between them of over 0.2 eV (0.87 on average) were 58% off, and 86% had the right sign. So rev-vdW-DF2 missed our pass mark (0.2 eV and 25%, with differences under 50% off and 85% right in sign). RPBE met it. Trends between faces are barely tested. No measured case had a halogen, a precursor or a large ligand, or was on Mo or a silicide. That check is of clean faces. Among spectators only two values were checked, water's binding among O on Ru and CO's barrier to burning among O on Rh (with 0.44 of a layer, against the measured 0.5), and the mean absolute error was 0.18 eV (20% of the mean size) in rev-vdW-DF2, 0.33 (37%) in r²SCAN+rVV10, 0.18 (21%) in optB88-vdW and 0.27 (30%) in RPBE. These are too few for a pass."], "members": [{"member": "none", "rev-vdW-DF2": -0.15, "r²SCAN+rVV10": -0.4, "optB88-vdW": -0.11, "RPBE": 0.98}, {"member": "hfac*, 2 in the cell, or 1.3 a nm² (hfac is hexafluoroacetylacetonate, C5HO2F6)", "note": "Its own record lists doubts.", "rev-vdW-DF2": -0.75, "r²SCAN+rVV10": -1.0, "optB88-vdW": -0.79, "RPBE": 0.62}, {"member": "(Cp)*, 3 in the cell, or 1.9 a nm² (Cp is cyclopentadienyl, C5H5)", "note": "Its own record lists doubts.", "rev-vdW-DF2": 0.02, "r²SCAN+rVV10": -0.21, "optB88-vdW": 0.01, "RPBE": 1.48}, {"member": "(EtCp)*, 3 in the cell, or 1.9 a nm² (EtCp is ethylcyclopentadienyl, C7H9)", "note": "Its own record lists doubts.", "rev-vdW-DF2": 0.1, "r²SCAN+rVV10": -0.05, "optB88-vdW": 0.07, "RPBE": 1.08}, {"member": "(MeCp)*, 3 in the cell, or 1.9 a nm² (MeCp is methylcyclopentadienyl, C6H7)", "note": "Its own record lists doubts.", "rev-vdW-DF2": 0.03, "r²SCAN+rVV10": -0.19, "optB88-vdW": 0.0, "RPBE": 1.5}, {"member": "acac*, 3 in the cell, or 1.9 a nm² (acac is acetylacetonate, C5H7O2)", "note": "Its own record lists doubts.", "rev-vdW-DF2": -0.29, "r²SCAN+rVV10": -0.55, "optB88-vdW": -0.32, "RPBE": 1.25}, {"member": "Me-amd*, 4 in the cell, or 2.5 a nm² (Me-amd is N,N'-dimethylacetamidinate, C4H9N2)", "note": "Its own record lists doubts.", "rev-vdW-DF2": -0.04, "r²SCAN+rVV10": -0.22, "optB88-vdW": -0.1, "RPBE": 1.65}, {"member": "CH2CHCH2*, 3 in the cell, or 3.0 a nm²", "note": "Its own record lists doubts.", "rev-vdW-DF2": 0.19, "r²SCAN+rVV10": -0.02, "optB88-vdW": 0.19, "RPBE": 1.7}, {"member": "PF3*, 3 in the cell, or 3.0 a nm²", "note": "Its own record lists doubts.", "rev-vdW-DF2": -0.23, "r²SCAN+rVV10": -0.46, "optB88-vdW": -0.23, "RPBE": 1.25}, {"member": "Cl*, 6 in the cell, or 6.0 a nm²", "note": "Its own record lists doubts.", "rev-vdW-DF2": -0.02, "r²SCAN+rVV10": -0.25, "optB88-vdW": -0.08, "RPBE": 1.36}, {"member": "CO*, 10 in the cell, or 9.9 a nm²", "note": "Its own record lists doubts.", "rev-vdW-DF2": 0.05, "r²SCAN+rVV10": -0.29, "optB88-vdW": 0.19, "RPBE": 2.25}, {"member": "F*, 10 in the cell, or 9.9 a nm²", "note": "Its own record lists doubts.", "rev-vdW-DF2": -0.82, "r²SCAN+rVV10": -1.1, "optB88-vdW": -0.83, "RPBE": 0.8}], "agreement": {"margin": 0.05, "all methods but RPBE": {"on_each_member's_sign": {"agree": 5, "disagree": 1, "too_close_to_tell": 6}, "on_each_pair's_order": {"agree": 50, "disagree": 4, "too_close_to_tell": 12}}, "all methods": {"on_each_member's_sign": {"agree": 0, "disagree": 10, "too_close_to_tell": 2}, "on_each_pair's_order": {"agree": 40, "disagree": 16, "too_close_to_tell": 10}}, "r²SCAN+rVV10 against rev-vdW-DF2": {"on_each_member's_sign": {"agree": 5, "disagree": 0, "too_close_to_tell": 7}, "on_each_pair's_order": {"agree": 54, "disagree": 1, "too_close_to_tell": 11}, "mean_difference": -0.236, "mean_absolute_difference_as_percent_of_the_mean_size": 105.2, "mean_absolute_difference_in_changes_between_members_as_percent_of_their_mean_size": 15.5}, "optB88-vdW against rev-vdW-DF2": {"on_each_member's_sign": {"agree": 7, "disagree": 0, "too_close_to_tell": 5}, "on_each_pair's_order": {"agree": 55, "disagree": 0, "too_close_to_tell": 11}, "mean_difference": -0.0075, "mean_absolute_difference_as_percent_of_the_mean_size": 16.7, "mean_absolute_difference_in_changes_between_members_as_percent_of_their_mean_size": 15.7}, "RPBE against rev-vdW-DF2": {"on_each_member's_sign": {"agree": 2, "disagree": 5, "too_close_to_tell": 5}, "on_each_pair's_order": {"agree": 45, "disagree": 12, "too_close_to_tell": 9}, "mean_difference": 1.49, "mean_absolute_difference_as_percent_of_the_mean_size": 662.8, "mean_absolute_difference_in_changes_between_members_as_percent_of_their_mean_size": 92.2}}}]}